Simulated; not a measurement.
{"formula": "Fe2(SeO4)3", "space_group": "P2_1/c", "property": "surface energy and band edges", "of": {"face": "(0 0 1)", "termination": "O, with O at 0.28 Å and 2 O at 0.65 Å beneath it as cut"}, "method": {"name": "r²SCAN+U (U = 2.5 eV on Fe) on a slab, with HSE06 for the band edges that are marked so", "program": "dft", "known_error": "Magnets with a gap are untested, and on ten faces of other crystals ionisation energies were on average 0.8 eV too low in r²SCAN and 0.4 eV off in HSE06, and up to 1.7 and 1.1 too low. No slab in those tests had a U."}, "notes": ["The slab was started in the crystal's magnetic order, and no other was tried at the face.", "The band edges are the crystal's own, and leave out the face's states in the gap.", "The moments are sizes, for each element's outermost atoms, however deep those lie. Each is within a sphere whose radius is about 0.4 of its atom's shortest bond, so a change in that bond at the face changes the value by that alone.", "The cut parts a slightly buckled plane of atoms, and a face that ends in the whole plane can have very different values.", "The cut breaks 5.2 Fe–O (1.98 to 2.03 Å) bonds per nm², for the two new faces together.", "With a U, the d or f electrons at a face may have several states, and no other was sought.", "The slab is bare and stoichiometric. A learned potential (PET-OMat) chose its cut and starting positions, from which r²SCAN+U relaxed it, with its middle held. A reconstruction may have been missed.", "The remaining notes are on the crystal's structure and ground state.", "In our tests on oxides, the gap in r²SCAN with a U missed measured ones by 0.5 eV on average, and was about as often too wide as too narrow.", "r²SCAN+U can choose the wrong magnetic order, or give one to a crystal that really has none."], "values": {"surface_energy_J_per_m2": 0.39, "ionisation_energy_eV": 9.02, "electron_affinity_eV": 6.3, "ionisation_energy_hse06_eV": 9.92, "electron_affinity_hse06_eV": 6.08, "gap_at_face_eV": 2.3, "filled_surface_states_above_valence_top_eV": 0.42, "tensile_surface_stress_averaged_over_directions_N_per_m": 0.7, "outer_atoms_move_out_from_slab_middle_A": {"O": 0.18}, "moment_within_spheres_of_topmost_atoms_μB": {"Fe": 3.9}, "their_moment_within_spheres_in_the_crystal_μB": {"Fe": 4.03}}, "structure": {"cell": {"a": 8.577, "b": 8.939, "c": 14.604, "beta": 124.66}, "sites": [["Fe", "4e", 0.1308, 0.0322, 0.3828], ["Fe", "4e", 0.3675, 0.0322, 0.1155], ["Se", "4e", 0.0323, 0.6186, 0.6434], ["Se", "4e", 0.2554, 0.1242, 0.6522], ["Se", "4e", 0.4561, 0.7471, 0.9933], ["O", "4e", 0.0367, 0.7143, 0.1907], ["O", "4e", 0.1143, 0.0795, 0.6897], ["O", "4e", 0.1178, 0.0034, 0.2443], ["O", "4e", 0.1467, 0.0962, 0.5183], ["O", "4e", 0.1644, 0.6113, 0.5946], ["O", "4e", 0.1901, 0.0762, 0.9536], ["O", "4e", 0.2499, 0.6701, 0.9459], ["O", "4e", 0.2969, 0.1957, 0.1769], ["O", "4e", 0.3771, 0.1227, 0.4352], ["O", "4e", 0.45, 0.023, 0.7211], ["O", "4e", 0.4574, 0.6878, 0.3882], ["O", "4e", 0.4947, 0.6217, 0.5827]], "relaxed_in": "r²SCAN+U (U = 2.5 eV on Fe)", "starting_structure": "a calculated one from the Materials Project", "slab": {"atoms": 136, "thickness_A": 24.0, "surface_cell": {"a": 8.58, "b": 8.94, "gamma": 90.0}}}, "ground_state": {"method": "r²SCAN+U", "program": "dft", "energy_above_hull_meV_per_atom": 0, "magnetic_order": "ferrimagnetic"}, "notes_on_the_results": {"notes": ["The remaining notes are on the crystal's structure and ground state.", "Its opposed Fe moments are equal, as in an antiferromagnet, and it counts as ferrimagnetic only because no symmetry relates their sites."]}, "run_times": {"this_property": ["The learned potential PET-OMat, first guess at the structure, which DFT may not use (68 atoms): 15 s on 4 vCPUs (AMD EPYC).", "The learned potential PET-OMat, screening and relaxations of candidate slabs, 6 runs: from 11 s (at most 96 atoms) to 22 min (at most 200 atoms, 8 faces) on 16 vCPUs (AMD EPYC), summing to 38 min.", "r²SCAN+U relaxation in a fixed cell, 6 runs (spin-polarised, cell with vacuum): from 47 s (68 atoms, 4 k-points, 5 steps) to 18 min (204 atoms, 6 k-points, 11 steps) on 16 vCPUs, summing to 51 min.", "r²SCAN+U single point, 12 runs (spin-polarised): from 20 s (68 atoms, 18 k-points) to 18 min (204 atoms, 12 k-points, cell with vacuum) on 16 vCPUs, summing to 36 min.", "r²SCAN+U single point with band energies, 4 runs (spin-polarised): from 25 s (68 atoms, 8 k-points, bands at 1 k-point) to 34 min (204 atoms, 12 k-points, bands at 17 k-points, cell with vacuum) on 16 vCPUs, summing to 49 min.", "HSE06 single point with band energies (68 atoms, 4 k-points, bands at 3 k-points, spin-polarised): 2.0 min on 32 vCPUs (Intel Xeon).", "HSE06 single point, 3 runs (spin-polarised, cell with vacuum): from 4.1 min (68 atoms, 4 k-points) to 19 min (136 atoms, 2 k-points) on 16 vCPUs, summing to 37 min.", "Together these used 58 vCPU-hours.", "These runs were for 3 cuts of its faces together."]}}